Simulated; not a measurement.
{"material": "amorphous Fe₅₇P₂₀W₁₃Co₁₀", "nominal_atomic_percent": {"Co": 10.0, "Fe": 57.0, "P": 20.0, "W": 13.0}, "how_its_cells_were_made": "The learned potential PET-OMat-S 1.0 cooled 4 melts of about 100 atoms (starting temperature 1900 to 2100 K) at 21 to 24 K/ps, with its pressure corrected to DFT's, to 45% of their starting temperature, and then to 300 K in a few ps. VASP, in r²SCAN at one k-point, with collinear spin from a ferromagnetic start, then relaxed each glass's atoms and volume at 0 K. So fast a quench leaves more disorder than a real glass has, and the composition may really crystallise or unmix.", "cell": "Number 4 of 4. One cell's values scatter about the glass's.", "atoms_in_the_cell": {"Co": 10, "Fe": 57, "P": 20, "W": 13}, "structure": {"method": "A learned potential's quench, relaxed in r²SCAN by VASP.", "cubic_cell_side_angstrom": 10.675, "positions_angstrom": {"Co": [[7.58, 6.82, 4.03], [9.95, 6.99, 5.74], [9.11, 8.88, 1.09], [10.23, 0.43, 4.39], [2.59, 8.68, 1.75], [2.52, 5.53, 7.33], [6.69, 0.01, 6.72], [10.13, 0.62, 0.33], [3.02, 9.91, 9.95], [2.89, 4.59, 3.52]], "Fe": [[1.28, 8.03, 4.12], [7.16, 7.86, 10.34], [4.99, 1.15, 0.74], [9.08, 10.04, 7.4], [6.87, 8.31, 2.16], [4.75, 4.32, 1.63], [0.96, 9.46, 8.16], [9.06, 2.42, 3.77], [0.95, 2.66, 4.52], [4.23, 8.51, 3.8], [7.86, 1.53, 8.57], [8.77, 6.45, 1.72], [4.97, 8.84, 6.65], [6.0, 0.05, 2.62], [6.65, 2.61, 2.52], [5.72, 3.11, 9.67], [5.26, 4.67, 7.82], [9.68, 7.83, 8.11], [7.31, 1.59, 0.3], [0.71, 9.24, 10.55], [4.98, 8.15, 9.26], [8.09, 5.68, 9.29], [7.86, 8.24, 6.19], [1.14, 5.53, 5.06], [2.1, 5.34, 0.98], [6.59, 5.21, 5.75], [7.17, 4.43, 0.76], [3.67, 5.4, 9.71], [7.6, 3.84, 7.58], [3.3, 6.88, 5.34], [1.55, 1.37, 9.26], [10.55, 5.48, 7.77], [0.02, 9.24, 5.82], [4.63, 6.85, 1.16], [2.53, 9.27, 5.98], [2.83, 8.07, 8.14], [0.98, 3.46, 6.76], [10.06, 3.03, 8.44], [5.83, 2.22, 6.89], [0.22, 1.6, 2.46], [5.77, 10.66, 9.18], [7.96, 4.54, 3.26], [8.5, 10.05, 9.71], [0.35, 9.8, 2.26], [3.02, 1.83, 5.72], [1.1, 6.8, 9.44], [0.45, 7.18, 1.77], [9.03, 2.88, 1.4], [6.57, 6.83, 7.83], [3.31, 3.07, 0.09], [4.98, 3.53, 4.9], [0.75, 2.78, 0.43], [4.99, 5.88, 3.69], [4.85, 9.23, 0.77], [6.83, 1.22, 4.52], [6.61, 9.28, 4.4], [3.67, 0.05, 7.57]], "P": [[8.45, 6.01, 6.98], [9.86, 6.22, 3.74], [7.05, 9.04, 8.19], [5.8, 7.31, 5.19], [3.85, 10.34, 2.54], [2.89, 4.13, 5.64], [1.17, 7.3, 6.76], [2.14, 3.12, 2.16], [2.92, 7.71, 10.49], [3.86, 1.26, 9.52], [6.57, 6.05, 2.16], [2.77, 6.7, 2.9], [8.41, 10.35, 5.21], [7.34, 3.23, 5.13], [10.15, 0.75, 8.72], [4.37, 6.66, 7.44], [5.9, 5.76, 9.95], [6.98, 10.05, 0.67], [8.33, 3.39, 9.85], [9.65, 7.31, 10.34]], "W": [[9.12, 1.83, 6.3], [4.09, 2.06, 3.04], [0.04, 4.32, 2.62], [10.11, 4.95, 0.02], [3.44, 2.97, 7.89], [4.6, 0.22, 4.99], [1.53, 4.16, 9.22], [1.94, 0.06, 4.01], [9.51, 4.37, 5.47], [9.28, 8.63, 3.67], [8.51, 0.31, 2.43], [0.95, 0.9, 6.64], [2.21, 0.74, 1.17]]}}, "density": {"method": "The volume that VASP's r²SCAN gave after the learned potential's quench.", "known_error": "Against 31 measured amorphous metals it was 3% high on average, and its root-mean-square error in a change was 9%.", "g_per_cm3": 9.26}}